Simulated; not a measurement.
{"formula": "CaScPt", "space_group": "Pnma", "property": "optical response and colour of a metal", "method": {"name": "r²SCAN", "program": "our DFT code", "known_error": "In our tests on 21 metals, its reflectance near 633 nm missed the measured one by 4 percentage points in the median, but by 19 to 28 in copper, TiN and AuAl₂, and in an earlier test by 38 in VN."}, "notes": ["The spectrum is that of independent particles, without local fields or spin–orbit coupling. The free electrons' damping isn't calculated, but taken as 0.1 eV. The transitions between bands are smeared by 0.1 eV, and their lifetimes, which would smooth peaks and dips, are left out.", "A reflectance is a flat surface's at normal incidence, and the colour is that of its mirror reflection in daylight. They and ε are means over polarisations. The film is free-standing and has that mean ε, and the sunlight is AM1.5G. The sphere is far smaller than the wavelength, and a value for a range is a mean over photon energy.", "The lowest plasmon is taken as the first energy at which ε₁ rises through zero with an ε₂ under 2, or under 5 if that zero is sharp. The strongest peak of energy loss can lie far higher. Over 8 eV ε₁ often grazes zero, so the plasmon can be many eV wide, and another zero could have counted. Its energy hasn't been tested against measurement."], "structure": {"cell": {"a": 7.526, "b": 4.35, "c": 8.525}, "sites": [["Ca", "4c", 0.0239, 0.25, 0.1721], ["Sc", "4c", 0.143, 0.25, 0.5669], ["Pt", "4c", 0.2856, 0.25, 0.886]], "relaxed_in": "r²SCAN", "starting_structure": "a guess, made by putting other elements into another crystal's structure, and relaxing or resizing it with learned potentials"}, "values": {"unscreened_plasma_energy_of_free_electrons_eV": 2.33, "least_unscreened_plasma_energy_over_polarisations_eV": 1.96, "polarisation_of_plasmon_and_onset": "along b", "lowest_plasmon_eV": 11.32, "interband_onset_eV": null, "reflectance_percent": {"450 nm": 32, "550 nm": 49, "633 nm": 53, "650 nm": 55}, "permittivity_at_633_nm": {"ε1": -4.0, "ε2": 12}, "interband_ε2": {"0.5 eV": 51, "0.75 eV": 33, "1 eV": 23, "1.25 eV": 23, "1.5 eV": 23, "2 eV": 12, "3 eV": 6.7, "5 eV": 9.3}, "plasmonic_quality_−ε1/ε2_at_633_nm": 0.32, "colour_CIELAB": {"L*": 75, "a*": -2, "b*": 17, "C*": 17}, "sunlight_absorbed_by_an_opaque_piece_percent": 48, "daylight_through_a_10_nm_film_percent": 41, "width_of_hyperbolic_range_eV": 0.0, "absorption_of_a_small_sphere_in_water_um2_per_um3": {"400 to 700 nm": 26, "700 to 1350 nm": 6.5}, "mean_interband_ε2_from_800_to_2500_nm": 28}, "ground_state": {"method": "r²SCAN", "program": "our DFT code", "energy_above_hull_meV_per_atom": 0, "magnetic_order": "none"}, "notes_on_the_results": {"notes": ["The free electrons' plasma energy is 2.33 eV (2.0 along a, 2.5 along b and 2.4 along c). The plasmon is given for light polarised along b, where the crystal conducts best. That polarisation's ε₁ first rises through zero at 1.01 eV, but with an ε₂ of 22 that is too damped to count as a plasmon. The lowest zero that is sharp, or has little loss, is the plasmon at 11.32 eV.", "Up to 8 eV, the mean ε₂ of the transitions between bands has a local peak of 9.5 at 4.8 eV. For light polarised along b, the ε₂ of the transitions between bands is already over 1 at 0.3 eV, the lowest energy that is looked at, so no onset is given. A clear window, in which it stays under 1 just above the plasmon, is looked for only where the plasmon lies under 5 eV.", "At 633 nm, depending on the polarisation, it reflects 52% along a, 59% along b and 49% along c, a contrast of 10 points.", "Between 0.5 and 5 eV, a small sphere of it in water absorbs with its most prominent peak at 2.59 eV, where its cross-section for each volume is 37 μm² per μm³ and ε is −2.2 + 4.6i for the polarisation that absorbs most. By 5 eV that cross-section has risen further, to 53. The sphere's plasmon needs ε₁ near −3.5 and a small ε₂.", "From 0.51 eV to 1.45 eV, ε₁ is negative for one polarisation and positive for another, and that is the widest of several such stretches. But to count as hyperbolic it has to be larger in size than ε₂ in both, and no such range is 0.05 eV wide. Within that stretch it comes nearest at 1.09 eV, where ε is 4.2 + 25i along a, 3.0 + 22i along b and −3.3 + 19i along c.", "The remaining notes are on the crystal's structure and ground state.", "An estimate puts this formula's other structure higher. It rests on a stored DFT result in VASP's r²SCAN, shifted by a fit to the scale of our DFT code's r²SCAN. Only the shift depends on a structure that a learned potential relaxed."]}, "run_times": {"this_property": ["Our DFT code, r²SCAN single point with independent-particle optics (12 atoms, 224 k-points, 112-point k-mesh for the optics, 219 bands, k·p interpolation between the k-points): 3.4 min on 4 vCPUs (AMD EPYC)."]}}